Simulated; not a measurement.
{"series": "Crystals of M(C11H23N2)(C5Me5)(Me)2 (C11H23N2 is CCN=C([N-]C(C)(C)C)C(C)(C)C; C5Me5 is Cc1c(C)c(C)[c-](C)c1C; Me is [CH3-])", "what_changes": "the metal M, or the crystal's form", "about": "These values are gathered from the members' own records, and the series may have further members that aren't given here. A pair of members is compared in the methods that have both. The methods disagree on it if two put it in opposite orders, each by more than any stated margin, and it's otherwise too close to tell if one is within that margin. Signs are counted likewise. A percentage is null where the mean size is within the margin. Agreement between methods doesn't show that they're right.", "quantities": [{"quantity": "the static energy of sublimation, in kJ/mol", "methods_and_checks": ["Plane-wave PAW DFT in VASP 6.6.1, at 520 eV, without spin–orbit coupling. rev-vdW-DF2 relaxed the crystal, with its cell and in its starting symmetry unless a mode at Γ proved clearly unstable, and the free molecule. r²SCAN-D4, r²SCAN+rVV10 and, in all but the dearest crystals, PBE0-D4 are single points on those structures. The compound is taken to stay this crystal and to evaporate whole: melting, other crystal forms, the loss of a ligand and decomposition weren't calculated, so a value doesn't show that it can be sublimed. In a check against measurements, rev-vdW-DF2 met our marks for enthalpies and temperatures, but missed our mark for changes between like compounds. They're mostly halides, carbonyls, cyclopentadienyls and β-diketonates, with no amide or alkoxide. Some vibrations, single points and gases' shapes were redone after its first scores. On 69 measured crystals the enthalpy's mean error was 13% in rev-vdW-DF2, 13% in r²SCAN-D4, 19% in r²SCAN+rVV10 and 11% in PBE0-D4, with biases of +8%, +3%, +17% and +3%. Part of that is the measurements', as two of one compound differ by 13% on average, in the 39 that have several. In rev-vdW-DF2 the change between 92 like pairs was off by 14 kJ/mol (81% of its mean size), with the right sign in 40 of the 53 changes of 10 kJ/mol or more. On 29, the kelvins at which a measured pressure is reached were off by 8%, 12%, 8% and 12%, in that order of methods, and the pressures by a mean 1.0, 1.6, 1.0 and 1.7 powers of ten. For the 16 metal-organics, hypothetical packings included, log10 of the calculated pressure over the measured one averaged +1.2, +1.9, +0.1 and +2.4, and 9 M(acac)3's entropies of sublimation were 12 to 20% too high, which r²SCAN+rVV10's high enthalpies offset. Hypothetical packings were off by 24% in 25 enthalpies and 15% in 6 temperatures, in rev-vdW-DF2. The worst temperature, ZrBr4's, was off by -44%."], "members": [{"member": "Zr(C11H23N2)(C5Me5)(Me)2 in P2_1/c, COD 4063034", "rev-vdW-DF2": 136.5, "r²SCAN-D4": 116.3, "r²SCAN+rVV10": 140.1, "PBE0-D4": 107.7}, {"member": "Hf(C11H23N2)(C5Me5)(Me)2 in P2_1/c, hypothetical, packed as its analogue in COD 4063034", "rev-vdW-DF2": 136.5, "r²SCAN-D4": 116.1, "r²SCAN+rVV10": 139.9, "PBE0-D4": 108.0}], "agreement": {"margin": 2.0, "all methods": {"on_each_member's_sign": {"agree": 2, "disagree": 0}, "on_each_pair's_order": {"agree": 0, "disagree": 0, "too_close_to_tell": 1}}, "r²SCAN-D4 against rev-vdW-DF2": {"on_each_member's_sign": {"agree": 2, "disagree": 0}, "on_each_pair's_order": {"agree": 0, "disagree": 0, "too_close_to_tell": 1}, "mean_difference": -20.3, "mean_absolute_difference_as_percent_of_the_mean_size": 14.9, "mean_absolute_difference_in_changes_between_members_as_percent_of_their_mean_size": null}, "r²SCAN+rVV10 against rev-vdW-DF2": {"on_each_member's_sign": {"agree": 2, "disagree": 0}, "on_each_pair's_order": {"agree": 0, "disagree": 0, "too_close_to_tell": 1}, "mean_difference": 3.5, "mean_absolute_difference_as_percent_of_the_mean_size": 2.6, "mean_absolute_difference_in_changes_between_members_as_percent_of_their_mean_size": null}, "PBE0-D4 against rev-vdW-DF2": {"on_each_member's_sign": {"agree": 2, "disagree": 0}, "on_each_pair's_order": {"agree": 0, "disagree": 0, "too_close_to_tell": 1}, "mean_difference": -28.6, "mean_absolute_difference_as_percent_of_the_mean_size": 21.0, "mean_absolute_difference_in_changes_between_members_as_percent_of_their_mean_size": null}}}]}